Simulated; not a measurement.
{"formula": "Be(OH)2", "space_group": "P2_12_12_1", "property": "Bader charges", "method": {"name": "r²SCAN, with Bader's analysis of the density", "program": "our DFT code", "known_error": "In our tests on over 100 crystals, our DFT code's and VASP's mean charges of an element differed by 0.01 e in the median, and by about 0.3 e at most, in perchlorates, where our DFT code's match a calculation with all the electrons."}, "notes": ["A Bader charge is not an oxidation state: in a salt it's usually smaller, and in an alloy it also counts how the atoms share the space.", "Our own script averages the atoms' charges, and gives any maximum of the density on a bond between two like atoms of a non-metal or metalloid to those atoms.", "The remaining notes are on the crystal's structure and ground state.", "The gap in r²SCAN is typically 20 to 30% too narrow, by our tests."], "values": {"mean_charges_e": {"Be": 1.76, "O": -1.49, "H": 0.61}, "mean_basin_volumes_Å3": {"Be": 1.4, "O": 15.5, "H": 2.0}}, "structure": {"cell": {"a": 4.506, "b": 4.632, "c": 6.964}, "sites": [["Be", "4a", 0.0373, 0.1992, 0.1265], ["O", "4a", 0.1573, 0.9059, 0.2274], ["O", "4a", 0.1811, 0.6099, 0.5513], ["H", "4a", 0.1443, 0.0781, 0.7822], ["H", "4a", 0.2277, 0.4067, 0.5701]], "relaxed_in": "r²SCAN", "starting_structure": "a measured one from the Crystallography Open Database"}, "ground_state": {"method": "r²SCAN", "program": "our DFT code", "energy_above_hull_meV_per_atom": 0, "magnetic_order": "none"}, "run_times": {"this_property": ["Our DFT code, r²SCAN single point with Bader charges (20 atoms, 240 k-points): 18 s on 4 vCPUs (AMD EPYC)."]}}